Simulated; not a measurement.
{"formula": "Na2Ti6O13", "space_group": "C2/m", "property": "a U for most anions' p and metals' d shells, and the gap", "method": {"name": "ACBN0, starting from the crystal as relaxed in r²SCAN", "program": "Octopus 16.4; Quantum ESPRESSO 7.5", "run_in": "PBEsol+U by ACBN0", "as_run": ["Octopus calculated a U, less its J, for each shell below, from its own orbitals and occupations by ACBN0, self-consistently in PBEsol, without spin or spin–orbit coupling and with no atom moved."], "by_quantity": ["band gap: PBEsol with ACBN0's U's"], "in_general": "ACBN0 gives most anions' p shells and most metals' filled or filling d shells a U, from their Hartree–Fock energy, self-consistently in PBEsol without spin–orbit coupling. Its orbitals aren't orthogonalised, which can change gaps by 1 eV. A magnet starts from its ground state's order, and its orbitals' states aren't searched. On 67 crystals, four magnetic, our tests missed measured gaps by 0.5 eV on average, and by up to 2.4. Octopus calculates the U's and the bands, and Quantum ESPRESSO checks the gap with the same U's. Our own scripts read the gaps from them."}, "notes": ["Octopus calculated a U, less its J, for each shell below, from its own orbitals and occupations by ACBN0, self-consistently in PBEsol, without spin or spin–orbit coupling and with no atom moved.", "The band edges were sought on the k-mesh, and at the ground state's own edges and nearest valleys."], "structure": {"cell": {"a": 15.103, "b": 3.727, "c": 9.204, "beta": 98.97}, "sites": [["Na", "4i", 0.4618, 0, 0.2667], ["Ti", "4i", 0.1148, 0, 0.0956], ["Ti", "4i", 0.1655, 0, 0.4356], ["Ti", "4i", 0.227, 0, 0.7696], ["O", "2a", 0, 0, 0], ["O", "4i", 0.0699, 0, 0.2917], ["O", "4i", 0.1262, 0, 0.6141], ["O", "4i", 0.1625, 0, 0.9127], ["O", "4i", 0.2407, 0, 0.2464], ["O", "4i", 0.2974, 0, 0.571], ["O", "4i", 0.3557, 0, 0.8819]], "relaxed_in": "r²SCAN", "starting_structure": "a measured one from the Crystallography Open Database"}, "values": {"band_gap_by_ACBN0_in_eV": 4.27, "mean_U_of_the_most_electronegative_anion's_p_shell_by_ACBN0_in_eV": 8.4}, "notes_on_the_results": {"notes": ["Hubbard U: Ti1 3d 0.78, Ti2 3d 0.70, Ti3 3d 0.72, O1 2p 8.27, O2 2p 8.15, O3 2p 8.23, O4 2p 8.09, O5 2p 8.92, O6 2p 8.85 and O7 2p 8.46 eV. No other shell gets one. A state counts towards a U by its share on that shell, so the U is smaller, often by half, where the shell's band mixes with another.", "Band gap: those U's give 4.27 eV (Quantum ESPRESSO, which checks it, gives 4.29 eV). It is indirect, and the least direct one is 4.29 eV. In plain PBEsol, on the same structure, the gap is 3.07 eV."]}, "run_times": {"this_calculation": ["Octopus, PBEsol ACBN0 self-consistent DFT+U ground state with a second run without U (21 atoms, 16 k-points, 60×22×46 real-space grid): 36 min on 16 vCPUs (AMD EPYC)."]}}